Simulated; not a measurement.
{"formula": "Sn2SiSe4", "space_group": "Cm", "property": "effective masses", "method": {"name": "r²SCAN+rVV10 without spin–orbit coupling or phonons, as the bare bands' conductivity masses, averaged over each edge's carriers at 300 K", "program": "The DFT code and BoltzTraP2 26.3.1", "known_error": "In our tests against HSE06 with spin–orbit coupling, r²SCAN's mean masses were 8% off for the electrons of 12 semiconductors and 13% off for the holes of nine, which were mostly too light."}, "notes": ["A carrier's mass is the harmonic mean over directions.", "The distance to the next band is the least at one k-point, among the states within 0.1 eV of the edge.", "Spin–orbit coupling on its heavy atoms can change the masses markedly.", "Coordinates of k are in the reciprocal axes of the conventional cell."], "caution": "Some of these results are doubtful; see the notes after them.", "structure": {"cell": {"a": 9.694, "b": 7.679, "c": 6.364, "beta": 119.41}, "sites": [["Sn", "4b", 0, 0.2265, 0], ["Si", "2a", 0.3658, 0, 0.4636], ["Se", "2a", 0.3407, 0, 0.0827], ["Se", "2a", 0.6084, 0, 0.8192], ["Se", "4b", 0.257, 0.2567, 0.4721]], "relaxed_in": "r²SCAN+rVV10", "starting_structure": "a calculated one from the Alexandria database"}, "values": {"electron_mass_mₑ": 0.41, "electron_masses_by_direction_mₑ": {"at 11° from [101]": 0.26, "along b": 0.44, "at 15° from [10−1]": 0.81}, "electron_density_of_states_mass_mₑ": 0.94, "effective_density_of_conduction_states_at_300_K_per_cm3": 2.3e+19, "conduction_bottom_at": "near k = (1.04, 0, −0.08)", "distance_to_the_next_conduction_band_eV": 0.4, "hole_mass_mₑ": 0.23, "hole_masses_by_direction_mₑ": {"at 13° from the normal to the ab plane": 0.097, "along b": 0.37, "at 13° from a": 3.9}, "hole_density_of_states_mass_mₑ": 0.5, "effective_density_of_valence_states_at_300_K_per_cm3": 8.8e+18, "valence_top_at": "Γ", "distance_to_the_next_valence_band_eV": 1.24}, "ground_state": {"method": "r²SCAN+rVV10", "program": "dft", "energy_above_hull_meV_per_atom": 81, "magnetic_order": "none"}, "notes_on_the_results": {"notes": ["HSE06 puts the conduction bottom at zone-boundary point k = (0, 0, 0.5), so the electrons' masses may differ from these.", "The remaining notes are on the crystal's structure and ground state.", "Another structure of this formula, one built by analogy with a form of Pb₂SiSe₄, in space group P2_1/c, lies 77 meV per atom below the crystal.", "At its size, the gap in r²SCAN+rVV10 is typically 20 to 40% too narrow, by our tests, and can be under half the real one."]}, "run_times": {"this_property": ["r²SCAN+rVV10 single point with band energies, 5 runs (7 atoms, 5×5×5 k-mesh): from 15 s (bands at 258 k-points) to 40 s (bands at 320 k-points) on 16 vCPUs (Intel Xeon), summing to 2.0 min.", "r²SCAN+rVV10 single point with band energies (7 atoms, 5×5×5 k-mesh, bands at 1 k-point): 15 s on 4 vCPUs (Intel Xeon).", "BoltzTraP2, band interpolation and Boltzmann transport (7 atoms, 3 bands, 586 irreducible k-points): 8 s on 4 vCPUs (Intel Xeon).", "Together these used 34 vCPU-minutes."]}}